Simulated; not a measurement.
{"material": "Hg₀.₅Zn₀.₅Te/InSb on MgTe(110)", "family": "junctions between semiconductors of different families", "design": {"substrate": "MgTe", "face": "110", "first": "Hg0.5Zn0.5Te", "second": "InSb"}, "junction": "Hg₀.₅Zn₀.₅Te/InSb on MgTe(110)", "substrate": "MgTe", "face": "110", "method": "VASP. Each layer is strained to the substrate's lattice and relaxed in r²SCAN+rVV10. Its band edges are HSE06's, plus the shift that spin–orbit coupling gives the valence edge in r²SCAN. A superlattice of the two, relaxed in r²SCAN, lines them up. An alloy's conduction edge is the centre of its lowest unfolded valley. Its valence edge comes from the centre of its cell's three top levels, split again by the standard three-band formula, with its parents' calculated splitting under this strain and the cell's own strength of spin–orbit coupling.", "check_against_measurements": {"summary": "Against 14 measured junctions between families, the barrier for holes missed by 0.38 eV on average and by up to 0.75. Ten have germanium or its tin alloy as one side, six of them from one laboratory, and all ten steps came out too large in size. Only two join a III–V to a II–VI, and both came out about 0.2 eV too small. The other two, with silicon and copper chloride, came out 0.6 eV too small, and silicon-rich layers were left out of these rules after that was seen. Ten were measured on (001), where the offset depends on the interface's make-up, and all were calculated on (110). Barriers for electrons missed by 0.34 on average, their changes were no better than predicting none, and the gaps weren't scored.", "properties": {"barrier for holes": {"bar": "missed, with values 0.38 eV off on average against a bar of 0.34, though its error in a change is 0.17 where predicting no change has 0.49", "least_change_taken_as_resolved": "0.65 eV"}}, "failed": {"barrier for electrons": "an error in a change of 0.34 eV, against a bar of 0.17 and 0.33 for predicting no change"}}, "limits": "The atoms are at rest and the interfaces abrupt. Each layer is taken as coherent and uniform, whether or not it could be grown so. This method's gaps are mostly too small, by up to about 0.3 eV in cubic III–V compounds, 0.5 in cubic II–VI ones and 0.9 in ZnO, so it can close a narrow gap that is really open. Real interfaces between families mix and dope each other, which is left out. Against the centre of the top levels in cells of 256 atoms, in r²SCAN without spin–orbit coupling, an alloy's valence edge was mostly within 0.04 eV, but up to 0.12 too low in alloys of very unlike anions, whose highest, partly localised level lay up to 0.18 above it. The small cell also mixes the valleys, so the conduction edge can lie 0.3 eV above the cell's lowest level, and is then uncertain by about 0.1.", "definition": "A barrier is the step in energy that a carrier meets in passing from the first layer into the second, as the mean of the superlattice's two interfaces. For electrons it is the second layer's conduction edge less the first's, and for holes the first layer's valence edge less the second's.", "barriers_eV": {"HSE06": {"electrons": 0.051, "holes": -0.417}, "HSE06 with spin–orbit coupling": {"electrons": 0.051, "holes": -0.459}}, "alignment_as_calculated": "of type II, with electrons in the first layer and holes in the second, whose edges lie 0.06 eV apart (within the method's error of touching), though its smaller barrier is near enough to zero for the method's error to change the type", "first_layer": {"material": "Hg0.5Zn0.5Te", "cell": "one special quasirandom structure of 32 atoms", "unstrained_a_by_Vegards_law_A": 6.312, "mean_strain_in_plane_percent": 2.22, "strain_along_growth_axis_percent": -1.89, "mean_tensile_stress_in_plane_GPa": 1.8, "mean_bond_lengths_A": {"Hg–Te": 2.845, "Zn–Te": 2.676}, "band_gap_eV": {"HSE06": 0.711, "HSE06 with spin–orbit coupling": 0.523}, "HSE06_valleys_above_conduction_edge_eV": {"Γ": [0.0], "L": [0.85, 0.85, 1.12, 1.12], "X": [1.77, 1.77, 1.74], "Δ": [1.79, 1.8, 1.77]}, "splitting_of_top_two_valence_bands_from_its_parents_under_this_strain_eV": 0.148, "small_cells_own_highest_level_above_the_valence_edge_eV": 0.028, "structure_before_relaxing": {"cell_A": [[9.125, 0.0, 0.0], [0.0, 12.904, 0.0], [0.0, 0.0, 8.81]], "symbols": ["Hg", "Te", "Hg", "Te", "Zn", "Te", "Hg", "Te", "Hg", "Te", "Hg", "Te", "Hg", "Te", "Zn", "Te", "Zn", "Te", "Hg", "Te", "Zn", "Te", "Zn", "Te", "Hg", "Te", "Zn", "Te", "Zn", "Te", "Zn", "Te"], "positions_A": [[0.0, 0.0, 1.101], [0.0, 1.613, 3.304], [2.281, 3.226, 3.304], [2.281, 4.839, 1.101], [0.0, 0.0, 5.506], [0.0, 1.613, 7.709], [2.281, 3.226, 7.709], [2.281, 4.839, 5.506], [0.0, 6.452, 1.101], [0.0, 8.065, 3.304], [2.281, 9.678, 3.304], [2.281, 11.291, 1.101], [0.0, 6.452, 5.506], [0.0, 8.065, 7.709], [2.281, 9.678, 7.709], [2.281, 11.291, 5.506], [4.562, 0.0, 1.101], [4.562, 1.613, 3.304], [6.843, 3.226, 3.304], [6.843, 4.839, 1.101], [4.562, 0.0, 5.506], [4.562, 1.613, 7.709], [6.843, 3.226, 7.709], [6.843, 4.839, 5.506], [4.562, 6.452, 1.101], [4.562, 8.065, 3.304], [6.843, 9.678, 3.304], [6.843, 11.291, 1.101], [4.562, 6.452, 5.506], [4.562, 8.065, 7.709], [6.843, 9.678, 7.709], [6.843, 11.291, 5.506]]}, "structure_after_relaxing": {"cell_A": [[9.125, 0.0, 0.0], [0.0, 12.904, 0.0], [0.0, 0.0, 8.758]], "symbols": ["Hg", "Te", "Hg", "Te", "Zn", "Te", "Hg", "Te", "Hg", "Te", "Hg", "Te", "Hg", "Te", "Zn", "Te", "Zn", "Te", "Hg", "Te", "Zn", "Te", "Zn", "Te", "Hg", "Te", "Zn", "Te", "Zn", "Te", "Zn", "Te"], "positions_A": [[-0.047, -0.091, 1.053], [0.003, 1.503, 3.394], [2.33, 3.132, 3.334], [2.277, 4.862, 1.098], [-0.036, -0.076, 5.513], [-0.11, 1.629, 7.547], [2.328, 3.128, 7.621], [2.393, 4.995, 5.476], [-0.048, 6.484, 1.045], [-0.112, 8.221, 3.282], [2.326, 9.709, 3.329], [2.393, 11.315, 0.988], [-0.046, 6.477, 5.519], [0.002, 8.347, 7.662], [2.316, 9.729, 7.626], [2.28, 11.433, 5.59], [4.596, -0.085, 1.052], [4.565, 1.377, 3.283], [6.8, 3.143, 3.329], [6.84, 4.731, 0.986], [4.597, -0.08, 5.51], [4.685, 1.506, 7.658], [6.81, 3.146, 7.619], [6.718, 4.864, 5.588], [4.602, 6.495, 1.047], [4.688, 8.095, 3.39], [6.812, 9.715, 3.325], [6.719, 11.193, 1.096], [4.594, 6.501, 5.515], [4.564, 8.222, 7.548], [6.812, 9.722, 7.626], [6.842, 11.314, 5.476]]}}, "second_layer": {"material": "InSb", "cell": "four atoms", "unstrained_a_by_Vegards_law_A": 6.527, "mean_strain_in_plane_percent": -1.15, "strain_along_growth_axis_percent": 0.82, "mean_tensile_stress_in_plane_GPa": -1.0, "mean_bond_lengths_A": {"In–Sb": 2.813}, "band_gap_eV": {"HSE06": 0.346, "HSE06 with spin–orbit coupling": 0.115}, "HSE06_valleys_above_conduction_edge_eV": {"Γ": [-0.0], "L": [0.77, 0.77, 0.59, 0.59], "Δ": [1.34, 1.34, 1.23], "X": [1.45, 1.45, 1.26]}, "r2SCAN_splitting_of_top_two_valence_bands_eV": 0.078, "structure_before_relaxing": {"cell_A": [[4.562, 0.0, 0.0], [0.0, 6.452, 0.0], [0.0, 0.0, 4.647]], "symbols": ["In", "Sb", "In", "Sb"], "positions_A": [[0.0, 0.0, 1.162], [0.0, 1.613, 3.486], [2.281, 3.226, 3.486], [2.281, 4.839, 1.162]]}, "structure_after_relaxing": {"cell_A": [[4.562, 0.0, 0.0], [0.0, 6.452, 0.0], [0.0, 0.0, 4.653]], "symbols": ["In", "Sb", "In", "Sb"], "positions_A": [[0.0, 0.011, 1.163], [-0.0, 1.602, 3.49], [2.281, 3.237, 3.49], [2.281, 4.828, 1.163]]}}, "superlattice_before_relaxing": {"cell_A": [[9.125, 0.0, 0.0], [0.0, 12.904, 0.0], [0.0, 0.0, 36.129]], "symbols": ["Hg", "Te", "Hg", "Te", "Zn", "Te", "Hg", "Te", "Hg", "Te", "Hg", "Te", "Hg", "Te", "Zn", "Te", "Zn", "Te", "Hg", "Te", "Zn", "Te", "Zn", "Te", "Hg", "Te", "Zn", "Te", "Zn", "Te", "Zn", "Te", "Hg", "Te", "Hg", "Te", "Zn", "Te", "Hg", "Te", "Hg", "Te", "Hg", "Te", "Hg", "Te", "Zn", "Te", "Zn", "Te", "Hg", "Te", "Zn", "Te", "Zn", "Te", "Hg", "Te", "Zn", "Te", "Zn", "Te", "Zn", "Te", "In", "Sb", "In", "Sb", "In", "Sb", "In", "Sb", "In", "Sb", "In", "Sb", "In", "Sb", "In", "Sb", "In", "Sb", "In", "Sb", "In", "Sb", "In", "Sb", "In", "Sb", "In", "Sb", "In", "Sb", "In", "Sb", "In", "Sb", "In", "Sb", "In", "Sb", "In", "Sb", "In", "Sb", "In", "Sb", "In", "Sb", "In", "Sb", "In", "Sb", "In", "Sb", "In", "Sb", "In", "Sb", "In", "Sb", "In", "Sb", "In", "Sb", "In", "Sb"], "positions_A": [[9.077, 12.813, 1.053], [0.003, 1.503, 3.394], [2.33, 3.132, 3.334], [2.277, 4.862, 1.098], [9.088, 12.828, 5.513], [9.014, 1.629, 7.547], [2.328, 3.128, 7.621], [2.393, 4.995, 5.476], [9.077, 6.484, 1.045], [9.012, 8.221, 3.282], [2.326, 9.709, 3.329], [2.393, 11.315, 0.988], [9.079, 6.477, 5.519], [0.002, 8.347, 7.662], [2.316, 9.729, 7.626], [2.28, 11.433, 5.59], [4.596, 12.819, 1.052], [4.565, 1.377, 3.283], [6.8, 3.143, 3.329], [6.84, 4.731, 0.986], [4.597, 12.824, 5.51], [4.685, 1.506, 7.658], [6.81, 3.146, 7.619], [6.718, 4.864, 5.588], [4.602, 6.495, 1.047], [4.688, 8.095, 3.39], [6.812, 9.715, 3.325], [6.719, 11.193, 1.096], [4.594, 6.501, 5.515], [4.564, 8.222, 7.548], [6.812, 9.722, 7.626], [6.842, 11.314, 5.476], [9.077, 12.813, 9.811], [0.003, 1.503, 12.151], [2.33, 3.132, 12.091], [2.277, 4.862, 9.856], [9.088, 12.828, 14.271], [9.014, 1.629, 16.304], [2.328, 3.128, 16.378], [2.393, 4.995, 14.234], [9.077, 6.484, 9.802], [9.012, 8.221, 12.04], [2.326, 9.709, 12.086], [2.393, 11.315, 9.746], [9.079, 6.477, 14.276], [0.002, 8.347, 16.419], [2.316, 9.729, 16.383], [2.28, 11.433, 14.348], [4.596, 12.819, 9.809], [4.565, 1.377, 12.04], [6.8, 3.143, 12.086], [6.84, 4.731, 9.744], [4.597, 12.824, 14.268], [4.685, 1.506, 16.416], [6.81, 3.146, 16.377], [6.718, 4.864, 14.345], [4.602, 6.495, 9.804], [4.688, 8.095, 12.148], [6.812, 9.715, 12.083], [6.719, 11.193, 9.853], [4.594, 6.501, 14.272], [4.564, 8.222, 16.305], [6.812, 9.722, 16.384], [6.842, 11.314, 14.234], [9.125, 0.011, 18.679], [9.125, 1.602, 21.005], [2.281, 3.237, 21.005], [2.281, 4.828, 18.679], [9.125, 0.011, 23.332], [9.125, 1.602, 25.659], [2.281, 3.237, 25.659], [2.281, 4.828, 23.332], [9.125, 0.011, 27.985], [9.125, 1.602, 30.312], [2.281, 3.237, 30.312], [2.281, 4.828, 27.985], [9.125, 0.011, 32.639], [9.125, 1.602, 34.965], [2.281, 3.237, 34.965], [2.281, 4.828, 32.639], [9.125, 6.463, 18.679], [9.125, 8.054, 21.005], [2.281, 9.689, 21.005], [2.281, 11.28, 18.679], [9.125, 6.463, 23.332], [9.125, 8.054, 25.659], [2.281, 9.689, 25.659], [2.281, 11.28, 23.332], [9.125, 6.463, 27.985], [9.125, 8.054, 30.312], [2.281, 9.689, 30.312], [2.281, 11.28, 27.985], [9.125, 6.463, 32.639], [9.125, 8.054, 34.965], [2.281, 9.689, 34.965], [2.281, 11.28, 32.639], [4.562, 0.011, 18.679], [4.562, 1.602, 21.005], [6.843, 3.237, 21.005], [6.843, 4.828, 18.679], [4.562, 0.011, 23.332], [4.562, 1.602, 25.659], [6.843, 3.237, 25.659], [6.843, 4.828, 23.332], [4.562, 0.011, 27.985], [4.562, 1.602, 30.312], [6.843, 3.237, 30.312], [6.843, 4.828, 27.985], [4.562, 0.011, 32.639], [4.562, 1.602, 34.965], [6.843, 3.237, 34.965], [6.843, 4.828, 32.639], [4.562, 6.463, 18.679], [4.562, 8.054, 21.005], [6.843, 9.689, 21.005], [6.843, 11.28, 18.679], [4.562, 6.463, 23.332], [4.562, 8.054, 25.659], [6.843, 9.689, 25.659], [6.843, 11.28, 23.332], [4.562, 6.463, 27.985], [4.562, 8.054, 30.312], [6.843, 9.689, 30.312], [6.843, 11.28, 27.985], [4.562, 6.463, 32.639], [4.562, 8.054, 34.965], [6.843, 9.689, 34.965], [6.843, 11.28, 32.639]]}, "superlattice_after_relaxing": {"cell_A": [[9.125, 0.0, 0.0], [0.0, 12.904, 0.0], [0.0, 0.0, 36.129]], "symbols": ["Hg", "Te", "Hg", "Te", "Zn", "Te", "Hg", "Te", "Hg", "Te", "Hg", "Te", "Hg", "Te", "Zn", "Te", "Zn", "Te", "Hg", "Te", "Zn", "Te", "Zn", "Te", "Hg", "Te", "Zn", "Te", "Zn", "Te", "Zn", "Te", "Hg", "Te", "Hg", "Te", "Zn", "Te", "Hg", "Te", "Hg", "Te", "Hg", "Te", "Hg", "Te", "Zn", "Te", "Zn", "Te", "Hg", "Te", "Zn", "Te", "Zn", "Te", "Hg", "Te", "Zn", "Te", "Zn", "Te", "Zn", "Te", "In", "Sb", "In", "Sb", "In", "Sb", "In", "Sb", "In", "Sb", "In", "Sb", "In", "Sb", "In", "Sb", "In", "Sb", "In", "Sb", "In", "Sb", "In", "Sb", "In", "Sb", "In", "Sb", "In", "Sb", "In", "Sb", "In", "Sb", "In", "Sb", "In", "Sb", "In", "Sb", "In", "Sb", "In", "Sb", "In", "Sb", "In", "Sb", "In", "Sb", "In", "Sb", "In", "Sb", "In", "Sb", "In", "Sb", "In", "Sb", "In", "Sb", "In", "Sb"], "positions_A": [[9.083, 12.937, 0.959], [0.007, 1.424, 3.45], [2.327, 3.042, 3.379], [2.281, 4.804, 1.144], [9.086, 12.763, 5.571], [9.013, 1.572, 7.593], [2.33, 3.069, 7.635], [2.398, 4.941, 5.489], [9.1, 6.497, 0.932], [9.006, 8.141, 3.281], [2.315, 9.596, 3.393], [2.371, 11.32, 1.098], [9.079, 6.413, 5.531], [0.005, 8.28, 7.685], [2.313, 9.68, 7.66], [2.279, 11.37, 5.623], [4.584, 12.813, 1.072], [4.567, 1.315, 3.343], [6.815, 3.039, 3.422], [6.845, 4.757, 1.149], [4.595, 12.757, 5.553], [4.685, 1.449, 7.689], [6.81, 3.094, 7.66], [6.713, 4.815, 5.635], [4.585, 6.513, 0.988], [4.691, 8.034, 3.416], [6.818, 9.648, 3.373], [6.748, 11.235, 1.205], [4.594, 6.465, 5.546], [4.56, 8.164, 7.593], [6.815, 9.654, 7.659], [6.841, 11.25, 5.52], [9.079, 12.753, 9.853], [0.005, 1.443, 12.197], [2.335, 3.07, 12.122], [2.273, 4.795, 9.88], [9.092, 12.762, 14.308], [9.025, 1.61, 16.327], [2.301, 3.234, 16.568], [2.405, 4.935, 14.254], [9.08, 6.429, 9.833], [9.01, 8.163, 12.079], [2.323, 9.641, 12.121], [2.391, 11.255, 9.783], [9.094, 6.385, 14.289], [-0.001, 8.256, 16.462], [2.303, 9.707, 16.481], [2.28, 11.358, 14.39], [4.594, 12.756, 9.83], [4.567, 1.318, 12.048], [6.805, 3.079, 12.112], [6.838, 4.678, 9.78], [4.592, 12.755, 14.257], [4.655, 1.567, 16.312], [6.817, 3.16, 16.436], [6.719, 4.819, 14.354], [4.588, 6.43, 9.842], [4.689, 8.046, 12.183], [6.814, 9.662, 12.095], [6.722, 11.137, 9.874], [4.591, 6.457, 14.302], [4.562, 8.172, 16.362], [6.82, 9.703, 16.427], [6.842, 11.249, 14.246], [9.101, -0.031, 18.677], [9.114, 1.656, 20.941], [2.274, 3.296, 21.0], [2.272, 4.921, 18.71], [9.126, 0.072, 23.276], [9.126, 1.653, 25.612], [2.284, 3.286, 25.659], [2.28, 4.872, 23.334], [9.122, 0.063, 27.938], [9.125, 1.666, 30.255], [2.283, 3.299, 30.299], [2.282, 4.891, 27.973], [9.129, 0.083, 32.581], [9.126, 1.658, 34.902], [2.341, 3.204, 34.934], [2.292, 4.865, 32.646], [9.065, 6.487, 18.712], [9.113, 8.116, 21.004], [2.276, 9.756, 20.943], [2.284, 11.269, 18.574], [9.123, 6.51, 23.316], [9.124, 8.119, 25.627], [2.284, 9.752, 25.615], [2.281, 11.335, 23.283], [9.121, 6.522, 27.945], [9.126, 8.095, 30.281], [2.28, 9.739, 30.275], [2.281, 11.334, 27.951], [9.132, 6.509, 32.611], [9.134, 8.146, 34.893], [2.308, 9.742, 34.87], [2.294, 11.366, 32.579], [4.579, -0.025, 18.697], [4.568, 1.67, 20.953], [6.846, 3.324, 20.934], [6.841, 4.777, 18.52], [4.557, 0.077, 23.287], [4.56, 1.645, 25.636], [6.84, 3.282, 25.622], [6.842, 4.872, 23.292], [4.566, 0.061, 27.975], [4.566, 1.666, 30.3], [6.845, 3.303, 30.286], [6.844, 4.882, 27.948], [4.563, 0.116, 32.657], [4.574, 1.512, 35.104], [6.795, 3.207, 34.905], [6.838, 4.878, 32.63], [4.609, 6.476, 18.689], [4.568, 8.119, 20.974], [6.842, 9.769, 20.964], [6.833, 11.226, 18.562], [4.561, 6.509, 23.288], [4.562, 8.112, 25.608], [6.84, 9.753, 25.625], [6.84, 11.348, 23.298], [4.566, 6.522, 27.933], [4.565, 8.109, 30.26], [6.849, 9.741, 30.307], [6.845, 11.326, 27.969], [4.561, 6.516, 32.577], [4.564, 8.098, 34.895], [6.829, 9.729, 34.903], [6.837, 11.369, 32.616]]}, "run_times": ["r²SCAN+rVV10 relaxation of a strained layer in VASP, 2 runs (4 to 32 atoms): 130 to 2,739 s each on 16 vCPUs (AMD EPYC).", "r²SCAN and HSE06 levels of a strained layer in VASP, 2 runs (4 to 32 atoms): 297 to 2,999 s each on 16 vCPUs (AMD EPYC).", "r²SCAN levels of a strained layer, without and with spin–orbit coupling, in VASP, 2 runs (4 to 32 atoms): 61 to 1,272 s each on 16 vCPUs (AMD EPYC).", "r²SCAN relaxation of the superlattice in VASP, 3 runs (128 atoms): 4,715 to 5,082 s each on 60 vCPUs (AMD EPYC)."]}